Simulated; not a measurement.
{"formula": "Sr3GdRhO6", "space_group": "R-3c", "property": "phonon spectrum", "method": {"name": "harmonic phonons by finite displacements in r²SCAN", "program": "The DFT code for the forces and phonopy 4.13 for the interpolation, with our own scripts for the force constants and sums", "known_error": "In our tests of r²SCAN on magnetic insulators, mostly with a U, the highest optical frequency at Γ, without any longitudinal shift, was typically 1% from the measured one and at worst 35% (17 crystals), and the entropy, which lacks the spins' part, up to 22% too low (4)."}, "notes": ["The force constants are from frozen waves at 4 distinct wavevectors, on a superlattice that is at least 13 Å across.", "The LO–TO splitting is from Born charges and ε∞ found by perturbation theory with PBEsol, on the crystal as relaxed in PBEsol, so the longitudinal modes and the highest frequency are less sure than the rest.", "The optical frequencies at Γ are without the shift of the longitudinal modes.", "The sums over the modes are given whether or not the crystal survives to each temperature, and leave out anharmonicity, thermal expansion and the spins' part.", "An instability between the calculated wavevectors could be missed, as could a weak one to a uniform strain.", "The Debye temperature is that of a Debye spectrum with the same mean frequency, and can lie far from the usual one, which rests on the sound waves.", "The dispersion's lines are in the reciprocal axes of the conventional cell, and run from Γ up to the wave that doubles the primitive cell. A point with * is interpolated, which is least sure for the lowest branches, and can make a real mode imaginary. At ζ = 0 the longitudinal modes have their shift for that direction.", "Wavevectors q are in the reciprocal axes of the conventional cell.", "The remaining notes are on the crystal's structure and ground state.", "The gap in r²SCAN is typically 20 to 30% too narrow, by our tests.", "r²SCAN can choose the wrong magnetic order, or give one to a crystal that really has none."], "caution": "The crystal's structure or ground state is in some doubt; see the notes after the results.", "values": {"has_imaginary_modes": false, "highest_frequency_cm-1": 577, "optical_frequencies_at_gamma_cm-1": [91, 91, 111, 113, 117, 117, 119, 124, 124, 132, 142, 142, 142, 153, 153, 157, 157, 165, 165, 166, 184, 184, 186, 198, 198, 210, 218, 218, 221, 246, 254, 254, 289, 301, 301, 307, 307, 335, 335, 359, 359, 370, 370, 379, 379, 381, 388, 402, 402, 440, 469, 473, 473, 477, 506, 506, 518, 518, 525, 525, 528, 538, 570], "highest_longitudinal_frequency_at_gamma_cm-1": 574, "frequencies_at_zone_boundary_cm-1": {"q = (1/2, 0, 1/2)": [64, 64, 74, 74, 113, 113, 117, 117, 124, 124, 127, 127, 132, 132, 138, 138, 142, 142, 153, 153, 166, 166, 179, 179, 185, 185, 193, 193, 197, 197, 242, 242, 262, 262, 265, 265, 291, 291, 325, 325, 335, 335, 367, 367, 373, 373, 378, 378, 386, 386, 405, 405, 468, 468, 489, 489, 494, 494, 503, 503, 518, 518, 559, 559, 562, 562], "q = (0, 1/2, 1)": [75, 85, 88, 103, 104, 106, 107, 111, 114, 119, 128, 130, 133, 135, 143, 145, 146, 153, 158, 164, 167, 169, 176, 180, 181, 182, 184, 189, 191, 200, 226, 227, 237, 265, 268, 269, 292, 305, 309, 331, 339, 341, 349, 365, 370, 373, 383, 387, 389, 390, 399, 424, 469, 471, 483, 485, 489, 501, 502, 509, 530, 530, 539, 541, 571, 574], "q = (0, 0, 3/2)": [101, 101, 101, 101, 111, 111, 119, 119, 119, 119, 119, 119, 135, 135, 135, 135, 161, 161, 164, 164, 164, 164, 170, 170, 175, 175, 175, 175, 187, 187, 234, 234, 257, 257, 257, 257, 295, 295, 335, 335, 335, 335, 362, 362, 362, 362, 388, 388, 388, 388, 396, 396, 483, 483, 486, 486, 486, 486, 517, 517, 546, 546, 546, 546, 554, 554]}, "dispersion_cm-1": {"(ζ, 0, 0)": {"ζ = 0": [0, 0, 0, 91, 91, 111, 113, 117, 117, 119, 124, 124, 132, 141, 142, 142, 153, 153, 157, 157, 165, 166, 179, 184, 186, 198, 198, 210, 218, 218, 221, 236, 246, 254, 254, 289, 301, 305, 307, 307, 335, 341, 359, 359, 370, 370, 379, 379, 381, 388, 402, 405, 440, 469, 473, 477, 501, 506, 506, 518, 525, 525, 528, 538, 570, 574], "ζ = 3/4*": [79, 81, 88, 91, 107, 113, 113, 113, 117, 119, 126, 127, 129, 141, 142, 146, 148, 153, 160, 164, 165, 168, 172, 175, 176, 181, 185, 190, 193, 205, 227, 228, 236, 252, 272, 276, 294, 302, 318, 332, 335, 336, 361, 366, 369, 376, 377, 382, 386, 390, 398, 419, 467, 473, 481, 487, 495, 498, 498, 514, 531, 533, 540, 544, 568, 570], "ζ = 3/2": [75, 85, 88, 103, 104, 106, 107, 111, 114, 119, 128, 130, 133, 135, 143, 145, 146, 153, 158, 164, 167, 169, 176, 180, 181, 182, 184, 189, 191, 200, 226, 227, 237, 265, 268, 269, 292, 305, 309, 331, 339, 341, 349, 365, 370, 373, 383, 387, 389, 390, 399, 424, 469, 471, 483, 485, 489, 501, 502, 509, 530, 530, 539, 541, 571, 574]}, "(ζ, ζ, 0)": {"ζ = 0": [0, 0, 0, 91, 91, 111, 113, 117, 117, 119, 124, 124, 132, 141, 142, 142, 153, 153, 157, 157, 165, 166, 179, 184, 186, 198, 198, 210, 218, 218, 221, 236, 246, 254, 254, 289, 301, 305, 307, 307, 335, 341, 359, 359, 370, 370, 379, 379, 381, 388, 402, 405, 440, 469, 473, 477, 501, 506, 506, 518, 525, 525, 528, 538, 570, 574], "ζ = 1/3*": [59, 67, 88, 100, 103, 106, 108, 115, 118, 121, 126, 128, 131, 134, 136, 140, 149, 155, 163, 164, 167, 167, 174, 176, 182, 187, 188, 195, 197, 215, 224, 227, 239, 260, 262, 275, 291, 308, 310, 327, 334, 340, 350, 367, 370, 372, 378, 383, 390, 391, 397, 418, 461, 476, 483, 486, 495, 497, 503, 504, 522, 533, 539, 542, 570, 576], "ζ = 1/2": [75, 85, 88, 103, 104, 106, 107, 111, 114, 119, 128, 130, 133, 135, 143, 145, 146, 153, 158, 164, 167, 169, 176, 180, 181, 182, 184, 189, 191, 200, 226, 227, 237, 265, 268, 269, 292, 305, 309, 331, 339, 341, 349, 365, 370, 373, 383, 387, 389, 390, 399, 424, 469, 471, 483, 485, 489, 501, 502, 509, 530, 530, 539, 541, 571, 574]}, "(0, 0, ζ)": {"ζ = 0": [0, 0, 0, 91, 91, 111, 114, 117, 117, 119, 124, 124, 135, 141, 142, 142, 153, 153, 157, 157, 165, 165, 166, 184, 184, 186, 198, 198, 210, 218, 218, 244, 254, 254, 276, 289, 301, 301, 307, 307, 335, 335, 359, 359, 370, 370, 379, 379, 381, 402, 402, 427, 469, 473, 473, 477, 506, 506, 518, 518, 525, 525, 528, 535, 538, 570], "ζ = 3/4*": [67, 67, 93, 93, 100, 107, 112, 112, 120, 120, 125, 133, 135, 135, 135, 147, 151, 151, 162, 162, 164, 170, 170, 173, 173, 174, 190, 193, 195, 195, 232, 246, 248, 248, 272, 285, 285, 303, 324, 324, 340, 340, 368, 368, 374, 374, 378, 378, 388, 388, 396, 425, 466, 474, 474, 488, 494, 496, 496, 519, 519, 537, 548, 552, 552, 568], "ζ = 3/2": [101, 101, 101, 101, 111, 111, 119, 119, 119, 119, 119, 119, 135, 135, 135, 135, 161, 161, 164, 164, 164, 164, 170, 170, 175, 175, 175, 175, 187, 187, 234, 234, 257, 257, 257, 257, 295, 295, 335, 335, 335, 335, 362, 362, 362, 362, 388, 388, 388, 388, 396, 396, 483, 483, 486, 486, 486, 486, 517, 517, 546, 546, 546, 546, 554, 554]}}, "density_of_states": {"bin_width_cm-1": 40, "percent_of_modes": [0, 3, 11, 15, 16, 4, 6, 4, 6, 12, 2, 3, 9, 6, 3]}, "mean_frequency_cm-1": 283, "mean_frequency_by_element_cm-1": {"Sr": 143, "Gd": 152, "Rh": 247, "O": 380}, "debye_temperature_of_the_mean_frequency_K": 543, "widest_gap_cm-1": 12, "branch_groups": [{"branches": 42, "range_cm-1": [0, 342], "kinetic_energy_percent": {"Sr": 43, "O": 33, "Gd": 14, "Rh": 11}}, {"branches": 10, "range_cm-1": [349, 428], "kinetic_energy_percent": {"O": 93}}, {"branches": 14, "range_cm-1": [440, 577], "kinetic_energy_percent": {"O": 93}}], "zero_point_energy_meV_per_atom": 52.6, "vibrational_free_energy_meV_per_atom": {"50 K": 52, "100 K": 50, "200 K": 39, "298 K": 19, "600 K": -82, "1000 K": -273}, "vibrational_entropy_J_per_K_mol_atoms": {"50 K": 1.5, "100 K": 6.2, "200 K": 15.8, "298 K": 23.5, "600 K": 39.3, "1000 K": 51.7}, "isochoric_heat_capacity_J_per_K_mol_atoms": {"50 K": 3.8, "100 K": 10.1, "200 K": 17.6, "298 K": 20.9, "600 K": 23.8, "1000 K": 24.5}, "isochoric_specific_heat_at_298_K_J_per_g_K": 0.371, "mean_on_site_force_constant_N_per_m": {"Sr": 116, "Gd": 280, "Rh": 476, "O": 150}, "rms_displacement_along_one_axis_at_298_K_Å": {"Sr": 0.075, "Gd": 0.064, "Rh": 0.056, "O": 0.082}, "rms_displacement_along_one_axis_at_0_K_Å": {"Sr": 0.038, "Gd": 0.03, "Rh": 0.03, "O": 0.057}, "rms_displacement_by_axis_at_298_K_Å": {"Sr": {"c": 0.075, "perpendicular to c": 0.075}, "Gd": {"c": 0.058, "perpendicular to c": 0.067}, "Rh": {"c": 0.052, "perpendicular to c": 0.058}, "O": {"c": 0.075, "perpendicular to c": 0.086}}}, "structure": {"cell": {"a": 9.793, "c": 11.413}, "sites": [["Sr", "18e", 0.3697, 0, 0.25], ["Gd", "6a", 0, 0, 0.25], ["Rh", "6b", 0, 0, 0], ["O", "36f", 0.0231, 0.1805, 0.3896]], "relaxed_in": "r²SCAN", "starting_structure": "a calculated one from the Materials Project"}, "ground_state": {"method": "r²SCAN", "program": "dft", "energy_above_hull_meV_per_atom": 0, "magnetic_order": "ferromagnetic", "kind_of_order_is_decided_in_this_method": false}, "notes_on_the_results": {"notes": ["The zone's boundary is listed only where a wave doubles the cell. The softest mode there has 39% of its kinetic energy on Sr, 36% on Gd, 14% on O and 11% on Rh, and moves the atoms mostly perpendicular to c. Gd moves furthest.", "The forces are those of its calculated ferromagnetic order at 0 K.", "The remaining notes are on the crystal's structure and ground state.", "The magnetic order is undecided, since the lowest states are too close to rank with confidence.", "The gap depends on the order: in r²SCAN and on the same k-points, another state, with opposed spins and no net moment, has a gap that is 0.05 eV wider."]}, "run_times": {"this_property": ["r²SCAN single point, 57 runs (spin-polarised): from 24 s (22 atoms, 128 k-points) to 2.3 min (44 atoms, 64 k-points) on 16 vCPUs (AMD EPYC), summing to 94 min.", "PBEsol single point, 2 runs (22 atoms, spin-polarised): 14 s (32 k-points) and 24 s (128 k-points) on 4 vCPUs (AMD EPYC).", "PBEsol relaxation (22 atoms, 32 k-points, spin-polarised, 6 steps): 10 s on 16 vCPUs (AMD EPYC).", "PBEsol single point with band energies, 3 runs (22 atoms, 128 k-points, spin-polarised): from 19 s (bands at 44 k-points) to 20 s (bands at 38 k-points) on 16 vCPUs (AMD EPYC), summing to 58 s.", "PBEsol DFPT permittivity and Born charges with their ground state (22 atoms, 54 k-points, further k-points of its own for the field's response, spin-polarised): 43 s on 16 vCPUs (AMD EPYC).", "phonopy, phonon spectrum and thermal properties from given force constants (22 atoms): 4 s on 4 vCPUs (AMD EPYC).", "phonopy, phonon density of states from given force constants (22 atoms): 2 s on 4 vCPUs (AMD EPYC).", "phonopy, phonon dispersion from given force constants (22 atoms): 2 s on 4 vCPUs (AMD EPYC).", "Together these used 26 vCPU-hours."]}}